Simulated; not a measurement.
{"formula": "Cr3B4", "space_group": "Immm", "property": "a calculation that gave no result", "of": "relaxed structure and ground state", "method": {"name": "r²SCAN-L", "program": "VASP 6.6.1", "in_general": "The crystal is relaxed with density functional theory in VASP, a plane-wave PAW code, using r²SCAN-L, a meta-GGA functional that takes the density's Laplacian in place of the orbitals' kinetic energy, with spin. DFT starts from a learned potential's guess (PET-MAD or PET-OMat) where that lies near the starting structure, and from the starting structure too where the guess goes far. A few collinear magnetic orders are tried wherever a moment survives, and the relaxation keeps the starting symmetry unless such an order lowers it. All this is at 0 K, for perfectly ordered crystals, without zero-point energy, spin–orbit coupling, a Hubbard U or long-range dispersion forces. VASP gives the energies, forces and stresses, and our own optimiser moves the atoms and the cell, with the stress corrected for the finite cutoff. With moments it converges badly in VASP at these settings. In our tests on 16 small magnets a tenth of its runs failed, and only four crystals had a result after four or more hours on 16 CPUs. Four elements that it doesn't take here converged in it to energies that seem too low by over 0.1 eV per atom, and a compound could do the same."}, "notes": ["Its times may leave out other runs that it had begun."], "structure": {"relaxed_in": null, "starting_structure": "a measured one from the Crystallography Open Database", "before_relaxation": {"space_group": "Immm", "cell": {"a": 2.952, "b": 2.986, "c": 13.02}, "sites": [["Cr", "2a", 0, 0, 0], ["Cr", "4j", 0.5, 0, 0.1861], ["B", "4i", 0, 0, 0.4351], ["B", "4j", 0.5, 0, 0.3607]]}}, "notes_on_the_results": {"notes": ["The electrons settled in another state when the bands were calculated."]}, "run_times": {"this_calculation": ["VASP, r²SCAN-L single point, 15 runs: from 52 s (7 atoms, 432 k-points, light settings) to 23 min (7 atoms, 480 k-points, spin-polarised, light settings) on 4 vCPUs, summing to 80 min.", "VASP, r²SCAN-L single point, 7 runs (spin-polarised): from 3.8 min to 25 min (both of those: 14 atoms, 240 k-points, light settings) on 16 vCPUs, summing to 81 min.", "The learned potential PET-OMat, finite-difference Hessian to precondition DFT's relaxation, 7 runs: from 9 s to 13 s (both of those: 7 atoms) on 4 vCPUs (AMD EPYC), summing to 80 s.", "VASP, r²SCAN-L relaxation, 6 runs (7 atoms): from 3.6 min (800 k-points, 3 steps) to 97 min (320 k-points, spin-polarised, 7 steps) on 16 vCPUs, summing to 3.6 h.", "VASP, r²SCAN-L relaxation, with its SCF unconverged, 2 runs (14 atoms, 192 k-points, spin-polarised): 84 to 96 min each on 32 vCPUs (AMD EPYC).", "VASP, r²SCAN-L relaxation, with its SCF unconverged (7 atoms, 800 k-points, spin-polarised): 1.7 h on 16 vCPUs (AMD EPYC).", "VASP, check of an input that wasn't run, unfinished, 2 runs: 2 s each on 32 vCPUs (AMD EPYC).", "VASP, check of an input that wasn't run, unfinished, 2 runs: 1 to 2 s each on 16 vCPUs.", "VASP, r²SCAN-L single point, with its SCF unconverged, 2 runs (14 atoms, 378 k-points, spin-polarised): 1.8 to 2.2 h each on 32 vCPUs (AMD EPYC).", "VASP, r²SCAN-L single point, with its SCF unconverged, 2 runs (7 atoms, 800 k-points, spin-polarised): 26 to 27 min each on 16 vCPUs (AMD EPYC).", "VASP, r²SCAN-L single point with band energies, 2 runs (7 atoms, 800 k-points, bands at 327 k-points, spin-polarised): 7.3 to 8.2 min each on 16 vCPUs (AMD EPYC).", "Together these used 353 vCPU-hours."]}}